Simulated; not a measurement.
{"formula": "WCrRh6", "space_group": "P4/mmm", "property": "electric field gradients and quadrupole couplings", "method": {"name": "r²SCAN", "program": "dft", "known_error": "In our tests on 74 crystals, none a known magnet or with a U, 83 quadrupole couplings lay typically 10% from the measured ones, but small ones can be far off, and in four salts with nearly degenerate d orbitals Fe's Mössbauer splittings were mostly 1.6 to 3 times too large."}, "notes": ["The gradients are for atoms at rest. Vzz is the tensor's principal value of largest size. A coupling is the size of eQVzz/h, for the isotope's tabulated quadrupole moment Q (Stone, IAEA, INDC(NDS)-0833, 2021). A site's number counts its element's sites in the structure's order.", "Spin–orbit coupling is left out, which can move the gradients at and beside W. In our tests it moved some heavy elements' by next to nothing, and Bi's in Bi₂Se₃ by over half.", "We haven't compared a gradient at W with measurement, so the known error doesn't cover it.", "The gradients are those of the magnetic state, whose order, uneven filling of the orbitals or slight distortion can give a site a gradient or an asymmetry that the structure's symmetry forbids. Where it makes a site's atoms differ, the largest is given. An NQR line leaves out the hyperfine field of that order, which would split it.", "The remaining notes are on the crystal's structure and ground state.", "r²SCAN puts the magnetic metals Cr, Fe and Co too low in energy beside many of their compounds, so one that has been made can seem unstable, most of all where that element is among its competing phases.", "A non-collinear magnetic order, of which none was calculated, may be lower.", "r²SCAN can give a metal moments that are too large, or that the real one lacks, and can choose the wrong order."], "caution": "Some of these results are doubtful; see the notes after them.", "structure": {"cell": {"a": 5.39, "c": 3.813}, "sites": [["W", "1a", 0, 0, 0], ["Cr", "1c", 0.5, 0.5, 0], ["Rh", "2f", 0, 0.5, 0], ["Rh", "4k", 0.2487, 0.2487, 0.5]], "relaxed_in": "r²SCAN", "starting_structure": "a calculated one from the Alexandria database"}, "values": {"sites": {"W": {"Vzz_1e21_V_per_m2": -1.75, "asymmetry": 0.0}, "Cr": {"Vzz_1e21_V_per_m2": 0.17, "asymmetry": 0.0, "Vzz_axis": "along c", "isotope": "53Cr", "quadrupole_coupling_size_MHz": 0.63, "highest_NQR_line_MHz": 0.315}, "Rh1": {"Vzz_1e21_V_per_m2": -1.61, "asymmetry": 0.23}, "Rh2": {"Vzz_1e21_V_per_m2": -1.54, "asymmetry": 0.06}}}, "ground_state": {"method": "r²SCAN", "program": "dft", "energy_above_hull_meV_per_atom": 8, "magnetic_order": "ferromagnetic"}, "notes_on_the_results": {"notes": ["At Cr, a coarser mesh of k-points changes the gradient by 13%.", "By Löwdin's projections, Cr's d orbitals hold 4.90 electrons, and dxy + dx²−y² − (dxz + dyz)/2 − dz² is −0.01, with z along the axis of Vzz. These counts move charge from anions to cations, so they compare only between sites with like neighbours, and to about 0.03 electron. A positive imbalance makes Vzz more positive, but uneven p orbitals, which aren't counted, often outweigh it.", "At W, Rh1 and Rh2, a coarser mesh of k-points may change the gradient by up to a quarter, or by 0.04 × 10²¹ V/m² where it is small."]}, "run_times": {"this_property": ["r²SCAN single point with electric field gradients, 2 runs (8 atoms, spin-polarised): 51 s (1,584 k-points) and 84 s (3,564 k-points) on 16 vCPUs (Intel Xeon).", "r²SCAN single point (8 atoms, 784 k-points, spin-polarised): 30 s on 4 vCPUs (AMD EPYC).", "Together these used 38 vCPU-minutes."]}}